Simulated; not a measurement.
{"material": "amorphous SiO₂/largely crystalline HfO₂ with an oxide layer of 50% Ra and 50% Zr", "family": "dipole layers between amorphous silica and largely crystalline hafnia", "design": {"dopant": "Zr", "codopant": "Ra", "share": 50}, "added_cations_1e14_per_cm2": {"Ra": 3.63, "Zr": 3.63}, "method": "Learned potentials made this structure. NEP89 quenched the two films, and PET-MAD relaxed them, and then, with every mass set to 25 u, melted the middle of the stack at 5000 K, held it at 3200 K for 4.5 ps, cooled it to 1400 K in 9 ps and then to 100 K, and relaxed it. r²SCAN at 500 eV (PAW, Γ point, dipole correction) then relaxed it for up to 12 steps, towards 0.12 eV/Å. Atoms tagged 0 stayed where the potentials put them, and those tagged 2 moved as one body. The undoped stacks' and crystalline oxides' values were calculated beforehand in the DFT code, with the same PAW files. A threshold shift is the vacuum step of a blank, which is the same stack with a layer of HfO₂, less this stack's.", "check_against_measurements": "This method missed its check: for six elements, differences between mean shifts were 0.32 V off, where 0.25 was allowed and predicting no change gives 0.44. That supports a large change's direction, and not its size. The other quantities are unchecked. No measured shift was compared for Ra. No measured shift was compared for Zr.", "limits": "There is no silicon channel, gate metal or fixed charge, and the layer was put at the interface by hand. The potentials have no explicit long-range electrostatics. PET-MAD's energies favour large dipoles more than r²SCAN's do, so it probably exaggerates differences between layers. The slab's free faces can set its gap. The melt's height is fixed by an assumed volume for each oxide, which the added thickness mostly repeats.", "note": "This is one small glass. Its step scatters from glass to glass by 0.6 to 1.2 V, depending on the layer, so only the mean of many is a prediction. A state's shares are as the DFT code divides it among the atoms, and another division would give other shares.", "zero_of_the_shifts": "The blank only adds HfO₂ to HfO₂, which should shift nothing, yet its vacuum step lies 0.26 ± 0.05 V from that of the stack with no layer, for an unknown cause. So the zero of these shifts is unsure by about that much, and those from the blank were mostly more negative than the measured ones.", "threshold_shift_of_all_cells_V": {"mean": -0.737, "standard_error": 0.071, "cells": 128, "mean_from_the_stack_with_no_layer": -0.472}, "r2SCAN": {"vacuum_step_hafnia_less_silica_eV": 1.242, "slab_gap_eV": 2.632, "highest_filled_state_shares": {"O": 0.95, "Si": 0.0, "Hf": 0.05, "Zr": 0.0, "Ra": 0.0}, "lowest_empty_state_shares": {"O": 0.51, "Si": 0.09, "Hf": 0.05, "Zr": 0.32, "Ra": 0.02}, "threshold_shift_V": -1.99, "largest_force_left_eV_per_angstrom": 0.095, "dopants": {"Ra": {"effective_coordination_number": 5.87, "oxygen_bond_angstrom": 2.764, "share_of_its_oxygens_on_Si": 0.14, "share_of_its_oxygens_on_Hf": 0.81}, "Zr": {"effective_coordination_number": 3.87, "oxygen_bond_angstrom": 1.988, "share_of_its_oxygens_on_Si": 0.67, "share_of_its_oxygens_on_Hf": 0.2}}, "Si_O_Si_bridges": 42, "oxygens_on_one_Si": 12, "O_O_bonds": 0}, "structure_from_the_learned_potentials": {"cell_angstrom": [10.5, 10.5, 29.0], "elements": "O Si Si O Si Si O O O O O O O O Si Si O Si O O Si O Si O O O O O O O O O Si Si Si Si O Si O O O O O O O O O Si Si Si O O Si O Si Si Si O O Si O Si O O O O O O O O Si O O O O Hf O Hf Hf O O Hf O O Hf O O O O O O O O O Hf O O O O Hf Hf O Hf Hf Hf O O Hf O Hf O O Hf Hf Hf O Hf O Hf Hf O Hf O O O O O O O O O O O O Hf O O Hf O O Hf Hf O O O O Zr O Ra O O O Zr O O Ra Zr O O O Ra Zr O Ra", "tags": "00111101010010011110101010000111100000111001111110000100010111100000100121211221211121122222111212121221122221222221121211111112212111122221121211111111111111111111", "positions_angstrom": [[3.792, 8.636, 7.397], [7.759, 6.128, 5.664], [9.783, 0.997, 9.078], [6.248, 1.166, 10.177], [10.486, 8.725, 8.639], [1.561, 10.286, 10.541], [2.529, 9.743, 5.468], [3.848, 5.086, 9.566], [0.84, 8.974, 7.271], [9.712, 7.32, 8.762], [9.82, 1.981, 7.8], [0.315, 0.647, 5.78], [0.984, 8.886, 9.932], [5.934, 2.507, 5.374], [5.158, 8.145, 8.138], [7.463, 1.652, 11.132], [7.518, 3.317, 11.478], [3.166, 1.209, 8.787], [6.506, 3.392, 9.15], [5.305, 6.587, 7.756], [1.905, 4.187, 12.965], [7.894, 6.068, 7.275], [6.154, 7.375, 10.953], [7.062, 10.428, 5.328], [6.891, 2.444, 14.276], [6.581, 5.103, 5.216], [7.075, 1.338, 7.526], [5.059, 8.904, 5.091], [7.426, 7.683, 5.255], [5.479, 8.196, 9.732], [1.298, 10.378, 12.132], [8.815, 1.418, 10.313], [7.26, 4.389, 10.181], [0.003, 4.905, 5.803], [1.467, 10.311, 6.553], [2.9, 5.617, 5.597], [6.392, 8.9, 7.396], [5.436, 4.038, 5.681], [1.887, 4.053, 11.32], [7.552, 7.946, 11.516], [7.388, 10.316, 15.016], [0.161, 3.307, 5.65], [8.515, 2.015, 5.477], [5.102, 7.335, 12.164], [9.673, 2.095, 13.148], [0.689, 0.996, 9.876], [2.9, 2.674, 9.387], [6.726, 0.865, 13.949], [6.07, 1.852, 8.689], [7.073, 1.446, 5.907], [10.377, 5.223, 7.402], [4.625, 1.343, 8.105], [3.629, 8.592, 5.761], [8.617, 4.976, 9.518], [6.535, 8.962, 5.757], [9.963, 1.967, 6.18], [4.356, 5.309, 8.021], [2.702, 2.985, 13.746], [9.2, 5.596, 5.082], [3.237, 3.811, 10.436], [3.066, 0.096, 9.991], [8.392, 7.373, 12.827], [9.418, 9.964, 8.68], [1.372, 5.433, 5.129], [4.016, 4.548, 5.01], [2.956, 5.472, 7.222], [5.168, 4.098, 7.296], [2.117, 0.875, 7.626], [4.452, 1.214, 19.908], [3.246, 7.139, 5.189], [9.157, 5.873, 8.255], [9.49, 8.591, 13.126], [4.315, 7.547, 23.99], [10.217, 1.467, 18.149], [0.817, 10.361, 23.945], [3.997, 7.966, 18.516], [7.68, 6.073, 18.849], [0.817, 3.741, 22.455], [4.317, 8.993, 22.468], [7.817, 1.112, 19.629], [6.069, 5.156, 21.974], [1.033, 2.855, 18.845], [8.635, 4.453, 15.279], [6.346, 5.683, 10.701], [4.316, 3.74, 22.457], [2.795, 5.552, 13.222], [2.422, 9.488, 18.183], [6.068, 10.406, 21.984], [0.816, 5.107, 23.93], [7.814, 10.36, 23.944], [7.819, 5.108, 23.93], [2.567, 5.155, 21.974], [0.627, 4.043, 20.378], [7.853, 9.146, 20.397], [2.61, 0.178, 19.904], [7.814, 2.303, 23.986], [5.108, 0.705, 14.032], [7.814, 7.548, 23.989], [7.852, 3.993, 20.333], [6.065, 6.403, 23.56], [8.123, 8.027, 18.807], [4.314, 2.301, 23.988], [0.817, 8.994, 22.47], [9.475, 5.088, 19.803], [6.135, 0.094, 19.832], [2.567, 2.626, 22.173], [9.567, 7.88, 22.178], [7.816, 8.994, 22.469], [9.565, 10.407, 21.988], [6.054, 4.948, 19.79], [6.065, 7.88, 22.177], [2.566, 10.407, 21.986], [9.566, 6.401, 23.56], [9.565, 1.159, 23.569], [2.566, 6.402, 23.56], [0.85, 9.285, 20.245], [9.139, 8.688, 15.332], [0.816, 2.303, 23.985], [9.702, 0.331, 19.841], [6.066, 1.155, 23.567], [0.093, 7.86, 16.373], [0.78, 8.251, 18.443], [10.218, 10.394, 14.891], [4.141, 9.117, 20.234], [2.592, 3.912, 18.044], [7.482, 0.659, 12.456], [4.48, 8.542, 16.547], [9.565, 2.628, 22.175], [4.32, 10.359, 23.942], [8.735, 5.833, 12.518], [4.317, 5.106, 23.93], [6.149, 8.913, 18.569], [9.948, 7.017, 19.331], [0.949, 1.363, 20.319], [6.079, 9.649, 16.649], [9.567, 5.155, 21.973], [6.064, 2.627, 22.174], [7.815, 3.742, 22.456], [2.567, 7.881, 22.178], [4.462, 3.818, 20.224], [4.236, 2.778, 18.441], [2.566, 1.158, 23.568], [10.084, 4.217, 18.058], [0.816, 7.547, 23.989], [7.76, 7.435, 14.331], [5.034, 6.365, 18.81], [4.621, 5.446, 12.495], [0.464, 4.438, 13.6], [1.332, 5.365, 16.27], [2.272, 6.938, 18.228], [4.417, 3.631, 11.553], [5.4, 4.681, 14.07], [10.008, 0.222, 12.976], [9.541, 9.452, 18.294], [2.56, 1.484, 18.282], [6.484, 5.803, 16.215], [8.976, 4.018, 13.483], [7.703, 8.333, 16.751], [4.272, 2.653, 16.19], [6.006, 3.8, 18.094], [2.267, 0.402, 15.926], [4.665, 2.745, 14.371], [5.77, 0.784, 17.654], [8.135, 2.404, 17.107]]}, "structure_after_r2SCAN": {"cell_angstrom": [10.5, 10.5, 29.0], "elements": "O Si Si O Si Si O O O O O O O O Si Si O Si O O Si O Si O O O O O O O O O Si Si Si Si O Si O O O O O O O O O Si Si Si O O Si O Si Si Si O O Si O Si O O O O O O O O Si O O O O Hf O Hf Hf O O Hf O O Hf O O O O O O O O O Hf O O O O Hf Hf O Hf Hf Hf O O Hf O Hf O O Hf Hf Hf O Hf O Hf Hf O Hf O O O O O O O O O O O O Hf O O Hf O O Hf Hf O O O O Zr O Ra O O O Zr O O Ra Zr O O O Ra Zr O Ra", "tags": "00111101010010011110101010000111100000111001111110000100010111100000100121211221211121122222111212121221122221222221121211111112212111122221121211111111111111111111", "positions_angstrom": [[3.792, 8.636, 7.397], [7.759, 6.128, 5.664], [9.775, 1.007, 9.087], [6.227, 1.208, 10.182], [10.492, 8.732, 8.652], [1.576, 10.292, 10.56], [2.529, 9.743, 5.468], [3.84, 5.103, 9.548], [0.84, 8.974, 7.271], [9.716, 7.326, 8.738], [9.82, 1.981, 7.8], [0.315, 0.647, 5.78], [1.0, 8.896, 9.924], [5.934, 2.507, 5.374], [5.158, 8.145, 8.138], [7.459, 1.707, 11.125], [7.481, 3.37, 11.439], [3.168, 1.22, 8.789], [6.515, 3.418, 9.109], [5.305, 6.587, 7.756], [1.862, 4.24, 12.898], [7.894, 6.068, 7.275], [6.167, 7.416, 10.933], [7.062, 10.428, 5.328], [6.912, 2.546, 14.166], [6.581, 5.103, 5.216], [7.075, 1.338, 7.526], [5.059, 8.904, 5.091], [7.426, 7.683, 5.255], [5.454, 8.226, 9.717], [1.376, 10.396, 12.14], [8.755, 1.505, 10.214], [7.25, 4.423, 10.156], [0.003, 4.905, 5.803], [1.467, 10.311, 6.553], [2.9, 5.617, 5.597], [6.392, 8.9, 7.396], [5.436, 4.038, 5.681], [1.853, 4.079, 11.248], [7.566, 8.009, 11.435], [7.478, 10.448, 14.975], [0.161, 3.307, 5.65], [8.515, 2.015, 5.477], [5.122, 7.379, 12.14], [9.613, 2.162, 12.976], [0.666, 0.987, 9.902], [2.902, 2.692, 9.354], [6.767, 0.957, 13.916], [6.069, 1.87, 8.695], [7.073, 1.446, 5.907], [10.377, 5.223, 7.402], [4.625, 1.343, 8.105], [3.629, 8.592, 5.761], [8.63, 4.968, 9.496], [6.535, 8.962, 5.757], [9.963, 1.967, 6.18], [4.356, 5.309, 8.021], [2.676, 3.049, 13.658], [9.2, 5.596, 5.082], [3.222, 3.829, 10.42], [3.07, 0.11, 9.978], [8.432, 7.456, 12.752], [9.422, 9.969, 8.686], [1.372, 5.433, 5.129], [4.016, 4.548, 5.01], [2.956, 5.472, 7.222], [5.168, 4.098, 7.296], [2.117, 0.875, 7.626], [4.421, 1.356, 19.793], [3.246, 7.139, 5.189], [9.157, 5.873, 8.255], [9.52, 8.687, 13.007], [4.277, 7.69, 23.885], [10.152, 1.591, 18.064], [0.779, 10.504, 23.84], [3.96, 8.111, 18.417], [7.638, 6.214, 18.772], [0.779, 3.884, 22.35], [4.279, 9.136, 22.363], [7.772, 1.232, 19.544], [6.031, 5.299, 21.868], [0.968, 2.978, 18.735], [8.644, 4.577, 15.197], [6.348, 5.733, 10.616], [4.278, 3.884, 22.352], [2.747, 5.62, 13.112], [2.39, 9.615, 18.116], [6.031, 10.549, 21.878], [0.778, 5.25, 23.825], [7.776, 10.504, 23.839], [7.781, 5.251, 23.825], [2.529, 5.298, 21.869], [0.584, 4.165, 20.273], [7.826, 9.276, 20.291], [2.57, 0.324, 19.807], [7.776, 2.446, 23.881], [5.155, 0.75, 14.021], [7.776, 7.691, 23.883], [7.808, 4.127, 20.217], [6.028, 6.546, 23.455], [8.1, 8.154, 18.715], [4.277, 2.444, 23.883], [0.779, 9.138, 22.365], [9.441, 5.216, 19.703], [6.091, 0.228, 19.744], [2.529, 2.77, 22.068], [9.529, 8.023, 22.073], [7.778, 9.137, 22.364], [9.527, 10.55, 21.883], [6.011, 5.083, 19.7], [6.028, 8.023, 22.072], [2.528, 10.55, 21.88], [9.528, 6.545, 23.455], [9.527, 1.303, 23.464], [2.528, 6.546, 23.455], [0.806, 9.413, 20.143], [9.13, 8.805, 15.278], [0.778, 2.446, 23.88], [9.664, 0.456, 19.73], [6.028, 1.299, 23.462], [0.077, 7.974, 16.271], [0.758, 8.361, 18.36], [10.292, 10.482, 14.825], [4.129, 9.258, 20.128], [2.527, 4.039, 17.889], [7.477, 0.698, 12.411], [4.461, 8.696, 16.43], [9.528, 2.771, 22.069], [4.282, 10.502, 23.837], [8.732, 5.906, 12.42], [4.28, 5.25, 23.825], [6.135, 9.056, 18.458], [9.923, 7.139, 19.231], [0.904, 1.491, 20.225], [6.079, 9.77, 16.564], [9.529, 5.298, 21.867], [6.027, 2.771, 22.069], [7.777, 3.885, 22.35], [2.529, 8.024, 22.073], [4.405, 3.966, 20.118], [4.162, 2.938, 18.347], [2.528, 1.301, 23.463], [10.036, 4.34, 17.971], [0.778, 7.69, 23.884], [7.801, 7.526, 14.247], [5.018, 6.531, 18.721], [4.59, 5.502, 12.472], [0.429, 4.488, 13.534], [1.186, 5.472, 16.158], [2.258, 7.076, 18.08], [4.409, 3.664, 11.52], [5.343, 4.75, 14.042], [10.057, 0.293, 12.956], [9.518, 9.56, 18.172], [2.518, 1.616, 18.188], [6.407, 5.973, 16.209], [8.932, 4.09, 13.436], [7.692, 8.425, 16.657], [4.234, 2.718, 16.083], [5.909, 3.972, 17.985], [2.367, 0.4, 15.888], [4.64, 2.794, 14.29], [5.752, 0.903, 17.528], [8.025, 2.587, 17.108]]}, "run_times": ["melt and quench of 2 cells with the learned potential PET-MAD, 64 runs (164 atoms): 1,951 to 5,797 s each on 4 vCPUs (AMD EPYC, Intel Xeon).", "r²SCAN relaxation, 128 runs (164 atoms): 260 to 1,866 s each on 16 vCPUs (AMD EPYC, Intel Xeon).", "HSE06 single point, 4 runs (164 atoms): 632 to 1,075 s each on 16 vCPUs (AMD EPYC, Intel Xeon)."]}